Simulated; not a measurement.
{"formula": "Dy2B4O9", "space_group": "P-1", "property": "electric field gradients and quadrupole couplings", "method": {"name": "r²SCAN", "program": "our DFT code", "known_error": "In our tests on 74 crystals, 83 quadrupole couplings of various elements lay typically 10% from the measured ones, and within 25% four times in five, though small ones can be far off."}, "notes": ["The gradients are for atoms at rest. Vzz is the tensor's principal value of largest size. A coupling is the size of eQVzz/h, for the isotope's tabulated quadrupole moment Q (Stone, IAEA, INDC(NDS)-0833, 2021). A site's number counts its element's sites in the structure's order.", "Any hyperfine field from the 4f moments of Dy is left out.", "The remaining notes are on the crystal's structure and ground state.", "The measured crystal that matches it was made under high pressure, and may be only metastable at normal pressure.", "Dy is calculated as trivalent, with its 4f electrons held in the core, so their moment and levels are left out. Its PAW file is pslibrary's, regenerated with an added f projector that was set by agreement with VASP.", "The gap in r²SCAN is usually too narrow, but the 4f levels that are left out, above all Pr's and Tb's, can really lie inside a wide gap, and make the real one narrower still."], "caution": "Some of these results are doubtful; see the notes after them.", "structure": {"cell": {"a": 6.132, "b": 6.394, "c": 7.46, "alpha": 102.54, "beta": 97.26, "gamma": 102.51}, "sites": [["Dy", "2i", 0.0489, 0.0912, 0.2862], ["Dy", "2i", 0.387, 0.6764, 0.3586], ["B", "2i", 0.1251, 0.3562, 0.6506], ["B", "2i", 0.1611, 0.6819, 0.9264], ["B", "2i", 0.2318, 0.334, 0.9808], ["B", "2i", 0.4957, 0.1464, 0.1909], ["O", "2i", 0.0046, 0.79, 0.0205], ["O", "2i", 0.0373, 0.5368, 0.7479], ["O", "2i", 0.0805, 0.8183, 0.4458], ["O", "2i", 0.2635, 0.2628, 0.7887], ["O", "2i", 0.275, 0.5722, 0.0402], ["O", "2i", 0.2798, 0.4066, 0.5235], ["O", "2i", 0.3114, 0.8688, 0.8782], ["O", "2i", 0.3623, 0.2838, 0.1439], ["O", "2i", 0.4315, 0.045, 0.3254]], "relaxed_in": "r²SCAN", "starting_structure": "a measured one from the Crystallography Open Database"}, "values": {"sites": {"Dy1": {"Vzz_1e21_V_per_m2": null}, "Dy2": {"Vzz_1e21_V_per_m2": null}, "B1": {"Vzz_1e21_V_per_m2": 0.61, "asymmetry": 0.62, "Vzz_axis": "towards a neighbouring O", "isotope": "11B", "quadrupole_coupling_size_MHz": 0.601, "highest_NQR_line_MHz": 0.319}, "B2": {"Vzz_1e21_V_per_m2": 0.33, "asymmetry": 0.89, "Vzz_axis": "at 84° to its shortest bond (to O)", "isotope": "11B", "quadrupole_coupling_size_MHz": 0.326, "highest_NQR_line_MHz": 0.183}, "B3": {"Vzz_1e21_V_per_m2": 0.57, "asymmetry": 0.43, "Vzz_axis": "at 76° to its shortest bond (to O)", "isotope": "11B", "quadrupole_coupling_size_MHz": 0.564, "highest_NQR_line_MHz": 0.29}, "B4": {"Vzz_1e21_V_per_m2": 2.74, "asymmetry": 0.3, "Vzz_axis": "at 88° to its shortest bond (to O)", "isotope": "11B", "quadrupole_coupling_size_MHz": 2.68, "highest_NQR_line_MHz": 1.36}, "O1": {"Vzz_1e21_V_per_m2": 7.68, "asymmetry": 0.78, "isotope": "17O", "quadrupole_coupling_size_MHz": 4.75, "highest_NQR_line_MHz": 1.3}, "O2": {"Vzz_1e21_V_per_m2": -8.48, "asymmetry": 0.94, "isotope": "17O", "quadrupole_coupling_size_MHz": 5.25, "highest_NQR_line_MHz": 1.4}, "O3": {"Vzz_1e21_V_per_m2": 5.02, "asymmetry": 0.2, "isotope": "17O", "quadrupole_coupling_size_MHz": 3.11, "highest_NQR_line_MHz": 0.926}, "O4": {"Vzz_1e21_V_per_m2": 7.95, "asymmetry": 0.75, "isotope": "17O", "quadrupole_coupling_size_MHz": 4.92, "highest_NQR_line_MHz": 1.36}, "O5": {"Vzz_1e21_V_per_m2": -8.92, "asymmetry": 0.92, "isotope": "17O", "quadrupole_coupling_size_MHz": 5.52, "highest_NQR_line_MHz": 1.48}, "O6": {"Vzz_1e21_V_per_m2": 5.7, "asymmetry": 0.4, "isotope": "17O", "quadrupole_coupling_size_MHz": 3.53, "highest_NQR_line_MHz": 1.03}, "O7": {"Vzz_1e21_V_per_m2": 8.04, "asymmetry": 0.35, "isotope": "17O", "quadrupole_coupling_size_MHz": 4.98, "highest_NQR_line_MHz": 1.46}, "O8": {"Vzz_1e21_V_per_m2": 9.23, "asymmetry": 0.66, "isotope": "17O", "quadrupole_coupling_size_MHz": 5.71, "highest_NQR_line_MHz": 1.6}, "O9": {"Vzz_1e21_V_per_m2": -6.12, "asymmetry": 0.46, "isotope": "17O", "quadrupole_coupling_size_MHz": 3.79, "highest_NQR_line_MHz": 1.09}}}, "ground_state": {"method": "r²SCAN", "program": "our DFT code", "energy_above_hull_meV_per_atom": 17, "magnetic_order_without_4f_moments": "none"}, "notes_on_the_results": {"notes": ["In 10²¹ V/m², Vzz comes out as −10.2 (asymmetry 0.18) at Dy1 and +12.0 (asymmetry 0.75) at Dy2. That isn't given as a value, since the 4f electrons are frozen as a round shell, which leaves out their own gradient.", "By Löwdin's projections, B1's p orbital along the axis of Vzz holds 0.58 electrons, and the two across it 0.61 each on average; B3's p orbital along the axis of Vzz holds 0.56 electrons, and the two across it 0.60 each on average; B4's p orbital along the axis of Vzz holds 0.50 electrons, and the two across it 0.64 each on average. These counts move charge from anions to cations, so they compare only between sites with like neighbours, and to about 0.03 electron. In our tests an imbalance of under 0.2 electron followed the gradient poorly.", "Where the asymmetry is near 1, Vzz's sign and axis say little."]}, "run_times": {"this_property": ["Our DFT code, r²SCAN single point with electric field gradients (30 atoms, 144 k-points): 13 s on 16 vCPUs (AMD EPYC).", "Our DFT code, r²SCAN single point (30 atoms, 144 k-points): 21 s on 16 vCPUs (AMD EPYC).", "Together these used 9.1 vCPU-minutes."]}}